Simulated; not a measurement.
{"formula": "Sr6As3F", "space_group": "Cmc2_1", "property": "relaxed structure and formation energy", "method": {"name": "r²SCAN+rVV10", "program": "dft"}, "notes": ["A learned potential took the relaxation's first steps, and DFT finished it. No distortion of lower symmetry was looked for, except any that an order of spins or orbitals brings, so the crystal may be unstable against one.", "The hull is built from a list of measured and predicted phases of these elements, in the same method. Most of those were relaxed by a learned potential and then loosely by DFT, which in a few left the potential's cell as it was.", "The states at the Fermi level are averaged over about 0.1 eV.", "A label such as Sr1 counts that element's sites, in the structure's order.", "The formation energy is relative to fcc Sr (ferromagnetic in r²SCAN+rVV10, unlike the real metal; the moments lower that metal by about 8 meV per Sr atom), grey As and F₂ molecules.", "Our list of phases has no other structure of this formula, so none was compared.", "r²SCAN+rVV10 can give a metal moments that are too large, or that the real one lacks, and can choose the wrong order."], "caution": "Some of these results are doubtful; see the notes after them.", "values": {"formation_energy_eV_per_atom": -1.564, "energy_above_hull_meV_per_atom": 113, "cohesive_energy_eV_per_atom": 3.74, "band_gap_eV": 0.0, "states_at_fermi_level_per_eV_per_atom": 0.36, "unenhanced_sommerfeld_coefficient_mJ_per_K2_per_mol_of_atoms": 0.85, "density_g_per_cm3": 3.88, "volume_Å3_per_atom": 32.9, "magnetic_order": "ferromagnetic", "kind_of_order_is_decided_in_this_method": false, "net_moment_μB_per_formula_unit": 1.77, "dimensions_of_bonding": 3, "is_polar": true, "nearest_neighbours_Å": {"Sr–F": 2.47, "Sr–As": 3.08}, "neighbours": {"Sr1": "1 F at 2.47 Å and 4 As (2 at 3.21 and 2 at 3.40 Å) [distorted SrFAs₄ square pyramid]", "Sr2 and Sr3": "1 F at 2.50 to 2.57 Å and 3 As at 3.09 to 3.19 Å [SrFAs₃, with angles of 85 to 137°]", "Sr4": "4 As at 3.08 to 3.23 Å [SrAs₄ tetrahedron, angles 101 to 130°]", "As1": "7 Sr at 3.09 to 3.23 Å", "As2": "7 Sr at 3.08 to 3.40 Å", "F": "4 Sr (1 at 2.47, 2 at 2.50 and 1 at 2.57 Å)"}, "shortest_distances_of_other_pairs_Å": {"Sr–Sr": 3.7}, "lowest_mixture_of_other_formulas": [{"formula": "Sr5As3", "space_group": "P6_3/mcm", "share_of_atoms": 0.8, "formation_energy_eV_per_atom": -1.293, "structure_is_from": "the Materials Project"}, {"formula": "SrF2", "space_group": "Fm-3m", "share_of_atoms": 0.15, "formation_energy_eV_per_atom": -4.284, "structure_is_from": "the Materials Project"}, {"formula": "Sr", "share_of_atoms": 0.05}], "energy_above_that_mixture_meV_per_atom": 113}, "structure": {"cell": {"a": 12.051, "b": 15.012, "c": 7.275}, "sites": [["Sr", "4a", 0, 0.0427, 0], ["Sr", "4a", 0, 0.2213, 0.4839], ["Sr", "8b", 0.1593, 0.2687, 0.9783], ["Sr", "8b", 0.1626, 0.4783, 0.4718], ["As", "4a", 0, 0.3875, 0.7532], ["As", "8b", 0.1752, 0.107, 0.6952], ["F", "4a", 0, 0.1937, 0.135]], "relaxed_in": "r²SCAN+rVV10", "before_relaxation": {"source": "a calculated one from the Alexandria database", "space_group": "Cmc2_1", "cell": {"a": 12.184, "b": 15.159, "c": 7.359}, "sites": [["Sr", "4a", 0, 0.0429, 0], ["Sr", "4a", 0, 0.2215, 0.4898], ["Sr", "8b", 0.1597, 0.2693, 0.9802], ["Sr", "8b", 0.163, 0.4765, 0.4771], ["As", "4a", 0, 0.3889, 0.7601], ["As", "8b", 0.1758, 0.1072, 0.6979], ["F", "4a", 0, 0.1947, 0.1399]]}}, "notes_on_the_results": {"notes": ["Through its 4 As and 1 F, Sr1 shares edges with 8 Sr, and corners with 11 Sr (Sr–F/As–Sr 113 to 160°). Through their 3 As and 1 F, Sr2 and Sr3 each share edges with 4 Sr, and corners with 13 Sr (Sr–As/F–Sr 82 to 169°). Through its 4 As, Sr4 shares edges with 5 Sr, and corners with 14 Sr (Sr–As–Sr 86 to 169°).", "The magnetic order is undecided, since the lowest states are too close to rank with confidence."], "on_the_method": {"known_error": "On compounds with a large volume per atom in our tests, it missed measured formation enthalpies by 0.06 eV per atom and volumes by 1.7% on average. Its competing phases and elements may have used any of our builds. Put on one zero, their energies agreed within 0.13 meV per atom in nine of ten, but about one magnetic run in fifty ended in another state."}}, "run_times": {"relaxation_and_ground_state": ["The learned potential PET-MAD, first guess at the structure, which DFT may not use (20 atoms): 11 s on 4 vCPUs (AMD EPYC).", "r²SCAN+rVV10 single point (20 atoms, 16 k-points, spin-polarised): 67 s on 4 vCPUs (Intel Xeon).", "r²SCAN+rVV10 single point, 11 runs (20 atoms): from 22 s (54 k-points, light settings) to 2.0 min (54 k-points, spin-polarised, light settings) on 16 vCPUs (Intel Xeon), summing to 10 min.", "r²SCAN+rVV10 relaxation, 2 runs (20 atoms, 54 k-points): 51 s (6 steps) and 1.8 min (spin-polarised, 7 steps) on 16 vCPUs (Intel Xeon).", "r²SCAN+rVV10 single point with band energies (20 atoms, 128 k-points, bands at 86 k-points, spin-polarised): 4.3 min on 16 vCPUs (Intel Xeon).", "Together these used 4.6 vCPU-hours."]}}